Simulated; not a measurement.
{"formula": "MnFe(BO3)2", "space_group": "P-1", "property": "surface energy and band edges", "of": {"face": "(0 1 1)", "termination": "2 O, with MnFeB2O2 at 0.78 Å beneath it as cut"}, "method": {"name": "r²SCAN+U (U = 1.7 eV on Mn and 2.5 eV on Fe) on a slab, with HSE06 for the band edges that are marked so", "program": "dft", "known_error": "Magnets with a gap are untested, and on ten faces of other crystals ionisation energies were on average 0.8 eV too low in r²SCAN and 0.4 eV off in HSE06, and up to 1.7 and 1.1 too low. No slab in those tests had a U."}, "notes": ["The slab was started in the crystal's magnetic order, and no other was tried at the face.", "The moments are sizes, for each element's outermost atoms, however deep those lie. Each is within a sphere whose radius is about 0.4 of its atom's shortest bond, so a change in that bond at the face changes the value by that alone.", "The cut breaks 6.1 Fe–O (2.07 Å) and 6.1 Mn–O (2.20 Å) bonds per nm², for the two new faces together.", "In the slab's middle, the orbitals that have a U started from the crystal's own filling. Near its faces they went on from a thinner slab's, which had started from that too. The free atoms were slightly shaken. The outer ions' other fillings weren't searched, and one may lie lower.", "The slab is bare and stoichiometric. A learned potential (PET-OMat) chose its cut and starting positions, from which r²SCAN+U relaxed it, with its middle held. A reconstruction may have been missed.", "The remaining notes are on the crystal's structure and ground state.", "In our tests on oxides, the gap in r²SCAN with a U missed measured ones by 0.5 eV on average, and was about as often too wide as too narrow.", "r²SCAN+U can choose the wrong magnetic order, or give one to a crystal that really has none.", "With a U, an order of the d orbitals can distort a crystal far more than it really does."], "caution": "Some of these results are doubtful; see the notes after them.", "values": {"surface_energy_J_per_m2": 0.63, "ionisation_energy_eV": 7.06, "electron_affinity_eV": 6.34, "ionisation_energy_hse06_eV": 7.92, "electron_affinity_hse06_eV": 5.9, "gap_at_face_eV": 0.72, "tensile_surface_stress_averaged_over_directions_N_per_m": 1.4, "outer_atoms_move_out_from_slab_middle_A": {"O": -0.02}, "moment_within_spheres_of_topmost_atoms_μB": {"Fe": 3.89, "Mn": 3.28}, "their_moment_within_spheres_in_the_crystal_μB": {"Fe": 4.01, "Mn": 3.37}}, "structure": {"cell": {"a": 4.577, "b": 4.613, "c": 5.45, "alpha": 89.64, "beta": 66.17, "gamma": 61.84}, "sites": [["Mn", "1a", 0, 0, 0], ["Fe", "1g", 0, 0.5, 0.5], ["B", "2i", 0.488, 0.7596, 0.2478], ["O", "2i", 0.1981, 0.0521, 0.2423], ["O", "2i", 0.2102, 0.236, 0.7552], ["O", "2i", 0.4762, 0.471, 0.2603]], "relaxed_in": "r²SCAN+U (U = 1.7 eV on Mn and 2.5 eV on Fe)", "starting_structure": "a calculated one from the Open Quantum Materials Database", "slab": {"atoms": 60, "thickness_A": 16.6, "surface_cell": {"a": 4.58, "b": 7.12, "gamma": 90.2}}}, "ground_state": {"method": "r²SCAN+U", "program": "dft", "energy_above_hull_meV_per_atom": 10, "magnetic_order": "ferrimagnetic"}, "notes_on_the_results": {"notes": ["In HSE06 the crystal and the slab may have their open shells in different states, so its band edges are less sure.", "The remaining notes are on the crystal's structure and ground state.", "The crystal's relaxation began in space group R-3 with 10 atoms in the primitive cell, and didn't keep that symmetry."]}, "run_times": {"this_property": ["The learned potential PET-OMat, first guess at the structure, which DFT may not use (10 atoms): 9 s on 4 vCPUs (AMD EPYC).", "The learned potential PET-OMat, screening and relaxations of candidate slabs, 3 runs (at most 96 atoms): from 66 s (1 face) to 6.0 min (14 faces) on 16 vCPUs, summing to 8.8 min.", "r²SCAN+U relaxation in a fixed cell, 9 runs (spin-polarised): from 19 s (10 atoms, 364 k-points, 6 steps) to 2.4 min (40 atoms, 20 k-points, cell with vacuum, 7 steps) on 16 vCPUs, summing to 10 min.", "r²SCAN+U single point, 12 runs (spin-polarised): from 8 s (10 atoms, 312 k-points) to 2.5 min (60 atoms, 24 k-points, cell with vacuum) on 16 vCPUs, summing to 10 min.", "r²SCAN+U single point with band energies, 4 runs (spin-polarised): from 15 s (10 atoms, 210 k-points, bands at 1 k-point) to 2.2 min (60 atoms, 24 k-points, bands at 29 k-points, cell with vacuum) on 16 vCPUs, summing to 6.0 min.", "r²SCAN+U single point with band energies (10 atoms, 100 k-points, bands at 1 k-point, spin-polarised): 13 s on 4 vCPUs (Intel Xeon).", "HSE06 single point with band energies (10 atoms, 100 k-points, bands at 5 k-points, spin-polarised): 33 s on 16 vCPUs (Intel Xeon).", "HSE06 single point, 3 runs (40 atoms, 12 k-points, spin-polarised, cell with vacuum): 22 to 68 min each on 16 vCPUs, summing to 2.4 h.", "Together these used 47 vCPU-hours.", "These runs were for 3 cuts of its faces together."]}}